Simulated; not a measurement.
{"formula": "MnFeGaO4", "space_group": "Imma", "property": "lattice thermal conductivity", "of": {"temperature_K": 300}, "method": {"name": "the phonons' Boltzmann equation with three-phonon, four-phonon and isotope scattering but none by spins, and wave-like tunnelling between branches, on forces from r²SCAN+U", "program": "The DFT code, phono3py 4.13 and FourPhonon 1.3, with our own scripts for the force constants", "known_error": "In our test of r²SCAN near 300 K on 44 crystals that are bonded in three dimensions, it lay typically 13% above single crystals' measured values and 50% above polycrystals', and one in ten was off by a factor of 2. None of those was a metal or a magnet, or held hydrogen."}, "notes": ["The conductivity is a mean over directions, for the perfect lattice as it is at 0 K, whether or not that survives to this temperature.", "The force constants were fitted to the forces in 100 randomly displaced supercells, with Born charges found by perturbation theory with PBEsol+U, on the crystal as relaxed in that, with a U of 3.5 eV on Fe and 3.9 eV on Mn.", "The forces are those of the ferrimagnetic state that was calculated, at 0 K. Heat that the spins carry is left out, and so is their scattering of phonons. That scattering would lower the lattice's part, above all where the spins are disordered. In our test at 300 K, MnF₂, MnO and MnTe, and NiO and Fe₂O₃ with a U, came out at 0.7 to 1.4 times their measured conductivities, but Cr₂O₃ at 3.4 times.", "The strongest bonds set the cubic forces' share, which says little of a loosely held atom.", "The carriers' medians are weighted by the heat that each mode carries, and that of the free path needn't be the product of the other two. These medians follow whichever modes still carry the heat, so more scattering can raise them.", "Branches are counted from the lowest at each wavevector.", "The phonons' mesh has 630 wavevectors, and a listed mode's share of the heat is that of all its equivalent wavevectors together. The modes nearest Γ also stand for the longer waves that the mesh misses, so their shares, and those of the lowest frequencies, depend on the mesh.", "Tunnelling between branches is in the conductivity, and is left out of the shares of the heat and of the medians.", "The crystal is taken as perfectly ordered, and any mixing of its elements on one kind of site, as in a solid solution, would usually lower the conductivity, and greatly if their masses differ widely.", "An element's sites are numbered in the order in which the structure lists them.", "The heat capacity and the diffusivity too are the vibrations' alone.", "Wavevectors q are in the reciprocal axes of the conventional cell.", "The remaining notes are on the crystal's structure and ground state.", "In our tests on oxides, the gap in r²SCAN with a U missed measured ones by 0.5 eV on average, and was about as often too wide as too narrow.", "r²SCAN+U can choose the wrong magnetic order, or give one to a crystal that really has none."], "structure": {"cell": {"a": 5.982, "b": 6.015, "c": 8.522}, "sites": [["Mn", "4e", 0, 0.25, 0.6237], ["Fe", "4a", 0, 0, 0], ["Ga", "4c", 0.25, 0.25, 0.25], ["O", "8h", 0, 0.029, 0.2392], ["O", "8i", 0.2278, 0.25, 0.0155]], "relaxed_in": "r²SCAN+U (U = 1.7 eV on Mn and 2.5 eV on Fe)", "starting_structure": "a calculated one from the Materials Project"}, "values": {"conductivity_W_per_m_K": 16, "conductivity_by_axis_W_per_m_K": {"a": 15, "b": 16, "c": 16}, "isotopically_pure_conductivity_W_per_m_K": 16, "conductivity_in_100_nm_grains_W_per_m_K": 7.4, "conductivity_by_axis_within_one_100_nm_grain_W_per_m_K": {"a": 7.6, "b": 7.4, "c": 7.3}, "frequency_below_which_heat_is_carried_in_100_nm_grains_cm-1": {"50%": 90, "90%": 246}, "percent_of_heat_by_the_lowest_three_branches_in_100_nm_grains": 73, "lattice_thermal_diffusivity_mm2_per_s": 5.3, "isochoric_heat_capacity_MJ_per_m3_K": 2.94, "heat_carriers": {"median_free_path_nm": 130, "median_speed_km_per_s": 3.8, "median_lifetime_ps": 30, "percent_of_heat_capacity_that_carries_half_the_heat": 0.43}, "frequency_below_which_heat_is_carried_cm-1": {"50%": 67, "90%": 165}, "percent_of_heat_by_frequency_cm-1": {"0 to 50": 29, "50 to 75": 29, "75 to 100": 20, "100 to 125": 9, "125 to 150": 2, "150 to 175": 2, "175 to 200": 1, "200 to 225": 2, "225 to 250": 2, "over 250": 5}, "percent_of_heat_by_branch": {"1": 23, "2": 39, "3": 25, "4": 0, "5": 1, "6": 2, "7 to 42": 10}, "modes_that_carry_the_most_heat": [{"branch": 2, "at": "q = (0, 1/7, 0)", "equivalent_wavevectors": 2, "frequency_cm-1": 32, "speed_km_per_s": 4.1, "lifetime_ps": 170, "percent_of_heat": 3.3}, {"branch": 3, "at": "q = (1/9, 0, 1/5)", "equivalent_wavevectors": 4, "frequency_cm-1": 73, "speed_km_per_s": 7.1, "lifetime_ps": 36, "percent_of_heat": 3.2}, {"branch": 1, "at": "q = (0, 0, 1/5)", "equivalent_wavevectors": 2, "frequency_cm-1": 32, "speed_km_per_s": 4.0, "lifetime_ps": 180, "percent_of_heat": 3.1}, {"branch": 2, "at": "q = (1/9, 0, 0)", "equivalent_wavevectors": 2, "frequency_cm-1": 26, "speed_km_per_s": 4.1, "lifetime_ps": 230, "percent_of_heat": 3.1}, {"branch": 3, "at": "q = (0, 1/7, 0)", "equivalent_wavevectors": 2, "frequency_cm-1": 57, "speed_km_per_s": 7.0, "lifetime_ps": 55, "percent_of_heat": 3.1}, {"branch": 2, "at": "q = (0, 0, 1/5)", "equivalent_wavevectors": 2, "frequency_cm-1": 32, "speed_km_per_s": 4.0, "lifetime_ps": 160, "percent_of_heat": 3.0}, {"branch": 2, "at": "q = (1/9, 1/7, 1/5)", "equivalent_wavevectors": 8, "frequency_cm-1": 52, "speed_km_per_s": 4.0, "lifetime_ps": 56, "percent_of_heat": 3.0}, {"branch": 3, "at": "q = (1/9, 1/7, 1/5)", "equivalent_wavevectors": 8, "frequency_cm-1": 90, "speed_km_per_s": 6.5, "lifetime_ps": 21, "percent_of_heat": 2.9}], "heat_capacity_weighted_anharmonic_linewidth_percent_of_frequency": 2.0, "cubic_forces_at_classical_thermal_displacements_percent_of_harmonic": 16, "four_phonon_percent_of_heat_carrying_phonons_scattering": 4, "tunnelling_percent_of_conductivity": 3}, "ground_state": {"method": "r²SCAN+U", "program": "dft", "energy_above_hull_meV_per_atom": 8, "magnetic_order": "ferrimagnetic"}, "notes_on_the_results": {"notes": ["The conductivity would be 4% higher without four-phonon scattering, and unchanged in the relaxation-time approximation.", "Our own correction for the longest sound waves, which phono3py's mesh samples poorly, gives 17% of the conductivity.", "The grains' walls are taken to scatter every phonon. The conductivity in grains includes 0.46 W/(m K) of tunnelling, which was calculated again with the walls' scattering added to the modes' widths. The values by axis within one grain include tunnelling.", "By the fitted force constants, the lowest optical mode at Γ is 126 cm⁻¹, with 71% of its kinetic energy on Fe and 23% on Ga; and the lowest mode of the waves that double the cell, at q = (1/2, 0, 1/2), is 83 cm⁻¹, moving the atoms mostly along b, with 38% of its kinetic energy on Fe, 24% on O (15% on O2), 21% on Ga and 17% on Mn. A mode can be low because its atoms are heavy, so these shares needn't show which atom is held most loosely.", "A separate calculation of its harmonic spectrum, by frozen waves, found no imaginary mode at its own wavevectors."]}, "run_times": {"this_property": ["Drawing of randomly displaced supercells: 2 s on 4 vCPUs (Intel Xeon).", "r²SCAN+U single point, 61 runs (spin-polarised): from 12 s (42 atoms, 12 k-points) to 60 s (70 atoms, 3×3×3 k-mesh) on 16 vCPUs (AMD EPYC), summing to 26 min.", "r²SCAN+U single point, 42 runs (spin-polarised): from 31 s (56 atoms, 2×2×2 k-mesh) to 2.5 min (70 atoms, 2×2×2 k-mesh) on 4 vCPUs, summing to 50 min.", "r²SCAN+U single point (70 atoms, 9 k-points, spin-polarised): 4 s on one H100 GPU.", "PBEsol+U single point, 2 runs (14 atoms, spin-polarised): 9 s (4×4×4 k-mesh) and 13 s (245 k-points) on 4 vCPUs (Intel Xeon 6975P-C).", "PBEsol+U relaxation (14 atoms, 4×4×4 k-mesh, spin-polarised, 5 steps): 21 s on 4 vCPUs (Intel Xeon Platinum 8488C).", "PBEsol+U single point with band energies, 2 runs (14 atoms, 245 k-points, spin-polarised): 10 s (bands at 4 k-points) and 19 s (bands at 92 k-points) on 4 vCPUs.", "PBEsol+U DFPT permittivity and Born charges with their ground state (14 atoms, 144 k-points, 8×8×8 k-mesh for the field's response in a reduced basis, spin-polarised): 5.9 min on 16 vCPUs (AMD EPYC).", "phono3py and FourPhonon, phonon Boltzmann transport with three-phonon scattering and randomly sampled four-phonon processes, after a fit of force constants to given forces (14 atoms, 630 three-phonon q-points): 5.3 min on 16 vCPUs (AMD EPYC).", "Together these used 13 vCPU-hours and 4 s of an H100."]}}